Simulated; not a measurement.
{"series": "Core levels after adsorption of SiH3(NMe2) on the metals, nitrides and oxides that meet in selective deposition", "what_changes": "the surface", "about": "These values are gathered from the members' own records, and the series may have further members that aren't given here. A pair of members is compared in the methods that have both. The methods disagree on it if two put it in opposite orders, each by more than any stated margin, and it's otherwise too close to tell if one is within that margin. Signs are counted likewise. A percentage is null where the mean size is within the margin. Agreement between methods doesn't show that they're right.", "quantities": [{"quantity": "Si 2p3/2 binding energy from the Fermi level, in eV", "methods_and_checks": ["Plane-wave PAW DFT in VASP 6.6.1, as the difference of total energies with and without a core hole, corrected on a surface for the hole's periodic images. Each functional takes the same structure, which r²SCAN+rVV10 in our DFT code relaxed, mostly from a learned potential's proposal. Each element's binding energies are tied to one measured line, so the functionals' agreement on their size shows little, and it's their changes between members that test them. The runs have a frozen core, and on our test molecules r²SCAN's 2p shifts of Al, Si, P and S were on average 6 to 7% larger than all-electron PySCF's, by up to 0.6 eV, and some metals' were off by as large a share or more. A small shift whose initial- and final-state parts nearly cancel can be off by a larger one. A member with unlike atoms of an element gives the sort that its note names. Unless the quantity names an element, that atom can be of another element from one member to the next, as the one that binds comes first. Outside metals each face has its own zero, its vacuum level, so a change of binding energy between faces includes that of their potentials, and spectra wouldn't show it as it stands. Members can differ in their site and coverage, and their own records have the known errors."], "members": [{"member": "bare Cu(111)", "note": "2p3/2 of Si in SiH3(NMe2), bonded to 3 H and N, and to 2 Cu of the surface; its sort is unchecked against measurements", "r²SCAN": 100.59, "RPBE": 100.59, "PBEsol": 100.58}, {"member": "Ru(0001), with a quarter layer of O in hcp hollows (2×2)", "note": "2p3/2 of Si in SiH3(NMe2), bonded to 3 H and N; its sort is unchecked against measurements", "r²SCAN": 100.79, "RPBE": 100.81, "PBEsol": 100.68}, {"member": "bare Mo(110)", "note": "2p3/2 of Si in SiH3(NMe2), bonded to 3 H and N, and to 2 Mo of the surface; its sort is unchecked against measurements", "r²SCAN": 100.33, "RPBE": 100.35, "PBEsol": 100.34}, {"member": "Mo(110), with half a layer of O in threefold hollows (2×1)", "note": "2p3/2 of Si in SiH3(NMe2), bonded to 3 H and N; its sort is unchecked against measurements", "r²SCAN": 100.74, "RPBE": 100.74, "PBEsol": 100.67}, {"member": "bare TiN(100)", "note": "2p3/2 of Si in SiH3(NMe2), bonded to 3 H and N, and to N of the surface; its sort is unchecked against measurements", "r²SCAN": 101.68, "RPBE": 101.56, "PBEsol": 101.48}], "agreement": {"margin": 0.1, "all methods": {"on_each_member's_sign": {"agree": 5, "disagree": 0}, "on_each_pair's_order": {"agree": 7, "disagree": 0, "too_close_to_tell": 3}}, "RPBE against r²SCAN": {"on_each_member's_sign": {"agree": 5, "disagree": 0}, "on_each_pair's_order": {"agree": 9, "disagree": 0, "too_close_to_tell": 1}, "mean_difference": -0.016, "mean_absolute_difference_as_percent_of_the_mean_size": 0.0, "mean_absolute_difference_in_changes_between_members_as_percent_of_their_mean_size": 10.3}, "PBEsol against r²SCAN": {"on_each_member's_sign": {"agree": 5, "disagree": 0}, "on_each_pair's_order": {"agree": 7, "disagree": 0, "too_close_to_tell": 3}, "mean_difference": -0.076, "mean_absolute_difference_as_percent_of_the_mean_size": 0.1, "mean_absolute_difference_in_changes_between_members_as_percent_of_their_mean_size": 17.9}}}, {"quantity": "shift from free SiH3(NMe2)'s Si bonded to 3 H and N, in eV", "methods_and_checks": ["Plane-wave PAW DFT in VASP 6.6.1, as the difference of total energies with and without a core hole, corrected on a surface for the hole's periodic images. Each functional takes the same structure, which r²SCAN+rVV10 in our DFT code relaxed, mostly from a learned potential's proposal. Each element's binding energies are tied to one measured line, so the functionals' agreement on their size shows little, and it's their changes between members that test them. The runs have a frozen core, and on our test molecules r²SCAN's 2p shifts of Al, Si, P and S were on average 6 to 7% larger than all-electron PySCF's, by up to 0.6 eV, and some metals' were off by as large a share or more. A small shift whose initial- and final-state parts nearly cancel can be off by a larger one. A member with unlike atoms of an element gives the sort that its note names. Unless the quantity names an element, that atom can be of another element from one member to the next, as the one that binds comes first. Outside metals each face has its own zero, its vacuum level, so a change of binding energy between faces includes that of their potentials, and spectra wouldn't show it as it stands. Members can differ in their site and coverage, and their own records have the known errors."], "members": [{"member": "bare Cu(111)", "note": "2p3/2 of Si in SiH3(NMe2), bonded to 3 H and N, and to 2 Cu of the surface; counted from free SiH3(NMe2)'s Si bonded to 3 H and N; its sort is unchecked against measurements", "r²SCAN": -1.27, "RPBE": -1.45, "PBEsol": -1.18}, {"member": "Ru(0001), with a quarter layer of O in hcp hollows (2×2)", "note": "2p3/2 of Si in SiH3(NMe2), bonded to 3 H and N; counted from free SiH3(NMe2)'s Si bonded to 3 H and N; its sort is unchecked against measurements", "r²SCAN": -0.7, "RPBE": -0.83, "PBEsol": -0.7}, {"member": "bare Mo(110)", "note": "2p3/2 of Si in SiH3(NMe2), bonded to 3 H and N, and to 2 Mo of the surface; counted from free SiH3(NMe2)'s Si bonded to 3 H and N; its sort is unchecked against measurements", "r²SCAN": -1.75, "RPBE": -1.87, "PBEsol": -1.6}, {"member": "Mo(110), with half a layer of O in threefold hollows (2×1)", "note": "2p3/2 of Si in SiH3(NMe2), bonded to 3 H and N; counted from free SiH3(NMe2)'s Si bonded to 3 H and N; its sort is unchecked against measurements", "r²SCAN": -0.88, "RPBE": -1.01, "PBEsol": -0.86}, {"member": "bare TiN(100)", "note": "2p3/2 of Si in SiH3(NMe2), bonded to 3 H and N, and to N of the surface; counted from free SiH3(NMe2)'s Si bonded to 3 H and N; its sort is unchecked against measurements", "r²SCAN": -2.32, "RPBE": -2.48, "PBEsol": -2.3}, {"member": "hydroxylated monoclinic HfO₂(-111), with 2.3 terminal OH and 2.3 bridging OH per nm²", "note": "2p3/2 of Si in SiH3(NMe2), bonded to 3 H and N, and to 2 O of the surface; counted from free SiH3(NMe2)'s Si bonded to 3 H and N; its sort is unchecked against measurements", "r²SCAN": -0.48, "HSE06": -0.41, "PBEsol": -0.59}, {"member": "α-cristobalite SiO₂(101) with 4.9 single silanols per nm²", "note": "2p3/2 of Si in SiH3(NMe2) (which has no bond to the surface), bonded to 3 H and N; counted from free SiH3(NMe2)'s Si bonded to 3 H and N; its sort is unchecked against measurements", "r²SCAN": 0.14, "HSE06": 0.13, "PBEsol": 0.09}], "agreement": {"margin": 0.1, "all methods": {"on_each_member's_sign": {"agree": 6, "disagree": 0, "too_close_to_tell": 1}, "on_each_pair's_order": {"agree": 21, "disagree": 0}}, "PBEsol against r²SCAN": {"on_each_member's_sign": {"agree": 6, "disagree": 0, "too_close_to_tell": 1}, "on_each_pair's_order": {"agree": 21, "disagree": 0}, "mean_difference": 0.0171, "mean_absolute_difference_as_percent_of_the_mean_size": 5.8, "mean_absolute_difference_in_changes_between_members_as_percent_of_their_mean_size": 10.3}, "RPBE against r²SCAN": {"on_each_member's_sign": {"agree": 5, "disagree": 0}, "on_each_pair's_order": {"agree": 10, "disagree": 0}, "mean_difference": -0.144, "mean_absolute_difference_as_percent_of_the_mean_size": 10.4, "mean_absolute_difference_in_changes_between_members_as_percent_of_their_mean_size": 3.6}, "HSE06 against r²SCAN": {"on_each_member's_sign": {"agree": 2, "disagree": 0}, "on_each_pair's_order": {"agree": 1, "disagree": 0}, "mean_difference": 0.03, "mean_absolute_difference_as_percent_of_the_mean_size": 12.9, "mean_absolute_difference_in_changes_between_members_as_percent_of_their_mean_size": 12.9}}}, {"quantity": "N 1s binding energy from the Fermi level, in eV", "methods_and_checks": ["Plane-wave PAW DFT in VASP 6.6.1, as the difference of total energies with and without a core hole, corrected on a surface for the hole's periodic images. Each functional takes the same structure, which r²SCAN+rVV10 in our DFT code relaxed, mostly from a learned potential's proposal. Each element's binding energies are tied to one measured line, so the functionals' agreement on their size shows little, and it's their changes between members that test them. The runs have a frozen core, and on our test molecules r²SCAN's 2p shifts of Al, Si, P and S were on average 6 to 7% larger than all-electron PySCF's, by up to 0.6 eV, and some metals' were off by as large a share or more. A small shift whose initial- and final-state parts nearly cancel can be off by a larger one. A member with unlike atoms of an element gives the sort that its note names. Unless the quantity names an element, that atom can be of another element from one member to the next, as the one that binds comes first. Outside metals each face has its own zero, its vacuum level, so a change of binding energy between faces includes that of their potentials, and spectra wouldn't show it as it stands. Members can differ in their site and coverage, and their own records have the known errors."], "members": [{"member": "bare Cu(111)", "note": "1s of N in SiH3(NMe2), bonded to 2 C and Si, and to Cu of the surface; its sort is unchecked against measurements", "r²SCAN": 398.94, "RPBE": 398.98, "PBEsol": 399.07}, {"member": "Ru(0001), with a quarter layer of O in hcp hollows (2×2)", "note": "1s of N in SiH3(NMe2), bonded to 2 C and Si, and to Ru of the surface; its sort is unchecked against measurements", "r²SCAN": 399.07, "RPBE": 399.12, "PBEsol": 399.2}, {"member": "bare Mo(110)", "note": "1s of N in SiH3(NMe2), bonded to 2 C and Si, and to Mo of the surface; its sort is unchecked against measurements", "r²SCAN": 398.85, "RPBE": 398.88, "PBEsol": 399.0}, {"member": "Mo(110), with half a layer of O in threefold hollows (2×1)", "note": "1s of N in SiH3(NMe2), bonded to 2 C and Si; its sort is unchecked against measurements", "r²SCAN": 398.64, "RPBE": 398.71, "PBEsol": 398.76}, {"member": "bare TiN(100)", "note": "1s of N in SiH3(NMe2), bonded to 2 C and Si, and to Ti of the surface; its own record has a doubt; its sort is unchecked against measurements. With a hole in every cell the work function is under 2 eV, so the species probably draws too many electrons.", "r²SCAN": 399.85, "RPBE": 399.76, "PBEsol": 399.84}], "agreement": {"margin": 0.1, "all methods": {"on_each_member's_sign": {"agree": 5, "disagree": 0}, "on_each_pair's_order": {"agree": 9, "disagree": 0, "too_close_to_tell": 1}}, "RPBE against r²SCAN": {"on_each_member's_sign": {"agree": 5, "disagree": 0}, "on_each_pair's_order": {"agree": 9, "disagree": 0, "too_close_to_tell": 1}, "mean_difference": 0.02, "mean_absolute_difference_as_percent_of_the_mean_size": 0.0, "mean_absolute_difference_in_changes_between_members_as_percent_of_their_mean_size": 12.9}, "PBEsol against r²SCAN": {"on_each_member's_sign": {"agree": 5, "disagree": 0}, "on_each_pair's_order": {"agree": 9, "disagree": 0, "too_close_to_tell": 1}, "mean_difference": 0.104, "mean_absolute_difference_as_percent_of_the_mean_size": 0.0, "mean_absolute_difference_in_changes_between_members_as_percent_of_their_mean_size": 12.5}}}, {"quantity": "shift from free SiH3(NMe2)'s N bonded to 2 C and Si, in eV", "methods_and_checks": ["Plane-wave PAW DFT in VASP 6.6.1, as the difference of total energies with and without a core hole, corrected on a surface for the hole's periodic images. Each functional takes the same structure, which r²SCAN+rVV10 in our DFT code relaxed, mostly from a learned potential's proposal. Each element's binding energies are tied to one measured line, so the functionals' agreement on their size shows little, and it's their changes between members that test them. The runs have a frozen core, and on our test molecules r²SCAN's 2p shifts of Al, Si, P and S were on average 6 to 7% larger than all-electron PySCF's, by up to 0.6 eV, and some metals' were off by as large a share or more. A small shift whose initial- and final-state parts nearly cancel can be off by a larger one. A member with unlike atoms of an element gives the sort that its note names. Unless the quantity names an element, that atom can be of another element from one member to the next, as the one that binds comes first. Outside metals each face has its own zero, its vacuum level, so a change of binding energy between faces includes that of their potentials, and spectra wouldn't show it as it stands. Members can differ in their site and coverage, and their own records have the known errors."], "members": [{"member": "bare Cu(111)", "note": "1s of N in SiH3(NMe2), bonded to 2 C and Si, and to Cu of the surface; counted from free SiH3(NMe2)'s N bonded to 2 C and Si; its sort is unchecked against measurements", "r²SCAN": -0.55, "RPBE": -0.72, "PBEsol": -0.52}, {"member": "Ru(0001), with a quarter layer of O in hcp hollows (2×2)", "note": "1s of N in SiH3(NMe2), bonded to 2 C and Si, and to Ru of the surface; counted from free SiH3(NMe2)'s N bonded to 2 C and Si; its sort is unchecked against measurements", "r²SCAN": -0.06, "RPBE": -0.17, "PBEsol": -0.01}, {"member": "bare Mo(110)", "note": "1s of N in SiH3(NMe2), bonded to 2 C and Si, and to Mo of the surface; counted from free SiH3(NMe2)'s N bonded to 2 C and Si; its sort is unchecked against measurements", "r²SCAN": -0.86, "RPBE": -0.98, "PBEsol": -0.77}, {"member": "Mo(110), with half a layer of O in threefold hollows (2×1)", "note": "1s of N in SiH3(NMe2), bonded to 2 C and Si; counted from free SiH3(NMe2)'s N bonded to 2 C and Si; its sort is unchecked against measurements", "r²SCAN": -0.6, "RPBE": -0.69, "PBEsol": -0.59}, {"member": "bare TiN(100)", "note": "1s of N in SiH3(NMe2), bonded to 2 C and Si, and to Ti of the surface; counted from free SiH3(NMe2)'s N bonded to 2 C and Si; its own record has a doubt; its sort is unchecked against measurements. With a hole in every cell the work function is under 2 eV, so the species probably draws too many electrons.", "r²SCAN": -1.78, "RPBE": -1.92, "PBEsol": -1.76}, {"member": "hydroxylated monoclinic HfO₂(-111), with 2.3 terminal OH and 2.3 bridging OH per nm²", "note": "1s of N in SiH3(NMe2), bonded to 2 C and Si, and to Hf of the surface; counted from free SiH3(NMe2)'s N bonded to 2 C and Si; its sort is unchecked against measurements", "r²SCAN": -1.07, "HSE06": -1.0, "PBEsol": -1.07}, {"member": "α-cristobalite SiO₂(101) with 4.9 single silanols per nm²", "note": "1s of N in SiH3(NMe2) (which has no bond to the surface), bonded to 2 C and Si; counted from free SiH3(NMe2)'s N bonded to 2 C and Si; its sort is unchecked against measurements", "r²SCAN": 0.43, "HSE06": 0.45, "PBEsol": 0.41}], "agreement": {"margin": 0.1, "all methods": {"on_each_member's_sign": {"agree": 6, "disagree": 0, "too_close_to_tell": 1}, "on_each_pair's_order": {"agree": 20, "disagree": 0, "too_close_to_tell": 1}}, "PBEsol against r²SCAN": {"on_each_member's_sign": {"agree": 6, "disagree": 0, "too_close_to_tell": 1}, "on_each_pair's_order": {"agree": 20, "disagree": 0, "too_close_to_tell": 1}, "mean_difference": 0.0257, "mean_absolute_difference_as_percent_of_the_mean_size": 4.1, "mean_absolute_difference_in_changes_between_members_as_percent_of_their_mean_size": 5.0}, "RPBE against r²SCAN": {"on_each_member's_sign": {"agree": 4, "disagree": 0, "too_close_to_tell": 1}, "on_each_pair's_order": {"agree": 9, "disagree": 0, "too_close_to_tell": 1}, "mean_difference": -0.126, "mean_absolute_difference_as_percent_of_the_mean_size": 16.4, "mean_absolute_difference_in_changes_between_members_as_percent_of_their_mean_size": 5.1}, "HSE06 against r²SCAN": {"on_each_member's_sign": {"agree": 2, "disagree": 0}, "on_each_pair's_order": {"agree": 1, "disagree": 0}, "mean_difference": 0.045, "mean_absolute_difference_as_percent_of_the_mean_size": 6.0, "mean_absolute_difference_in_changes_between_members_as_percent_of_their_mean_size": 3.3}}}, {"quantity": "C 1s binding energy from the Fermi level, in eV", "methods_and_checks": ["Plane-wave PAW DFT in VASP 6.6.1, as the difference of total energies with and without a core hole, corrected on a surface for the hole's periodic images. Each functional takes the same structure, which r²SCAN+rVV10 in our DFT code relaxed, mostly from a learned potential's proposal. Each element's binding energies are tied to one measured line, so the functionals' agreement on their size shows little, and it's their changes between members that test them. The runs have a frozen core, and on our test molecules r²SCAN's 2p shifts of Al, Si, P and S were on average 6 to 7% larger than all-electron PySCF's, by up to 0.6 eV, and some metals' were off by as large a share or more. A small shift whose initial- and final-state parts nearly cancel can be off by a larger one. A member with unlike atoms of an element gives the sort that its note names. Unless the quantity names an element, that atom can be of another element from one member to the next, as the one that binds comes first. Outside metals each face has its own zero, its vacuum level, so a change of binding energy between faces includes that of their potentials, and spectra wouldn't show it as it stands. Members can differ in their site and coverage, and their own records have the known errors."], "members": [{"member": "bare Cu(111)", "note": "1s of C in SiH3(NMe2), bonded to 3 H and N; its sort is unchecked against measurements", "r²SCAN": 285.7, "RPBE": 285.69, "PBEsol": 285.6}, {"member": "Ru(0001), with a quarter layer of O in hcp hollows (2×2)", "note": "1s of C in SiH3(NMe2), bonded to 3 H and N; its sort is unchecked against measurements", "r²SCAN": 285.35, "RPBE": 285.36, "PBEsol": 285.26}, {"member": "bare Mo(110)", "note": "1s of C in SiH3(NMe2), bonded to 3 H and N; its sort is unchecked against measurements", "r²SCAN": 285.51, "RPBE": 285.48, "PBEsol": 285.42}, {"member": "Mo(110), with half a layer of O in threefold hollows (2×1)", "note": "1s of C in SiH3(NMe2), bonded to 3 H and N; its own record has a doubt; its sort is unchecked against measurements. With a hole in every cell the work function is under 2 eV, so the species probably draws too many electrons.", "r²SCAN": 285.73, "RPBE": 285.8, "PBEsol": 285.67}, {"member": "bare TiN(100)", "note": "1s of C in SiH3(NMe2), bonded to 3 H and N; its own record has a doubt; its sort is unchecked against measurements. With a hole in every cell the work function is under 2 eV, so the species probably draws too many electrons.", "r²SCAN": 286.73, "RPBE": 286.61, "PBEsol": 286.53}], "agreement": {"margin": 0.1, "all methods": {"on_each_member's_sign": {"agree": 5, "disagree": 0}, "on_each_pair's_order": {"agree": 9, "disagree": 0, "too_close_to_tell": 1}}, "RPBE against r²SCAN": {"on_each_member's_sign": {"agree": 5, "disagree": 0}, "on_each_pair's_order": {"agree": 9, "disagree": 0, "too_close_to_tell": 1}, "mean_difference": -0.016, "mean_absolute_difference_as_percent_of_the_mean_size": 0.0, "mean_absolute_difference_in_changes_between_members_as_percent_of_their_mean_size": 14.1}, "PBEsol against r²SCAN": {"on_each_member's_sign": {"agree": 5, "disagree": 0}, "on_each_pair's_order": {"agree": 9, "disagree": 0, "too_close_to_tell": 1}, "mean_difference": -0.108, "mean_absolute_difference_as_percent_of_the_mean_size": 0.0, "mean_absolute_difference_in_changes_between_members_as_percent_of_their_mean_size": 9.7}}}, {"quantity": "shift from free SiH3(NMe2)'s C bonded to 3 H and N, in eV", "methods_and_checks": ["Plane-wave PAW DFT in VASP 6.6.1, as the difference of total energies with and without a core hole, corrected on a surface for the hole's periodic images. Each functional takes the same structure, which r²SCAN+rVV10 in our DFT code relaxed, mostly from a learned potential's proposal. Each element's binding energies are tied to one measured line, so the functionals' agreement on their size shows little, and it's their changes between members that test them. The runs have a frozen core, and on our test molecules r²SCAN's 2p shifts of Al, Si, P and S were on average 6 to 7% larger than all-electron PySCF's, by up to 0.6 eV, and some metals' were off by as large a share or more. A small shift whose initial- and final-state parts nearly cancel can be off by a larger one. A member with unlike atoms of an element gives the sort that its note names. Unless the quantity names an element, that atom can be of another element from one member to the next, as the one that binds comes first. Outside metals each face has its own zero, its vacuum level, so a change of binding energy between faces includes that of their potentials, and spectra wouldn't show it as it stands. Members can differ in their site and coverage, and their own records have the known errors."], "members": [{"member": "bare Cu(111)", "note": "1s of C in SiH3(NMe2), bonded to 3 H and N; counted from free SiH3(NMe2)'s C bonded to 3 H and N; its sort is unchecked against measurements", "r²SCAN": -0.99, "RPBE": -1.18, "PBEsol": -1.01}, {"member": "Ru(0001), with a quarter layer of O in hcp hollows (2×2)", "note": "1s of C in SiH3(NMe2), bonded to 3 H and N; counted from free SiH3(NMe2)'s C bonded to 3 H and N; its sort is unchecked against measurements", "r²SCAN": -0.99, "RPBE": -1.1, "PBEsol": -0.98}, {"member": "bare Mo(110)", "note": "1s of C in SiH3(NMe2), bonded to 3 H and N; counted from free SiH3(NMe2)'s C bonded to 3 H and N; its sort is unchecked against measurements", "r²SCAN": -1.4, "RPBE": -1.56, "PBEsol": -1.38}, {"member": "Mo(110), with half a layer of O in threefold hollows (2×1)", "note": "1s of C in SiH3(NMe2), bonded to 3 H and N; counted from free SiH3(NMe2)'s C bonded to 3 H and N; its own record has a doubt; its sort is unchecked against measurements. With a hole in every cell the work function is under 2 eV, so the species probably draws too many electrons.", "r²SCAN": -0.73, "RPBE": -0.77, "PBEsol": -0.71}, {"member": "bare TiN(100)", "note": "1s of C in SiH3(NMe2), bonded to 3 H and N; counted from free SiH3(NMe2)'s C bonded to 3 H and N; its own record has a doubt; its sort is unchecked against measurements. With a hole in every cell the work function is under 2 eV, so the species probably draws too many electrons.", "r²SCAN": -2.11, "RPBE": -2.25, "PBEsol": -2.1}, {"member": "hydroxylated monoclinic HfO₂(-111), with 2.3 terminal OH and 2.3 bridging OH per nm²", "note": "1s of C in SiH3(NMe2), bonded to 3 H and N; counted from free SiH3(NMe2)'s C bonded to 3 H and N; its sort is unchecked against measurements", "r²SCAN": -1.67, "HSE06": -1.64, "PBEsol": -1.68}, {"member": "α-cristobalite SiO₂(101) with 4.9 single silanols per nm²", "note": "1s of C in SiH3(NMe2) (which has no bond to the surface), bonded to 3 H and N; counted from free SiH3(NMe2)'s C bonded to 3 H and N; its sort is unchecked against measurements", "r²SCAN": -0.05, "HSE06": -0.05, "PBEsol": -0.1}], "agreement": {"margin": 0.1, "all methods": {"on_each_member's_sign": {"agree": 6, "disagree": 0, "too_close_to_tell": 1}, "on_each_pair's_order": {"agree": 20, "disagree": 0, "too_close_to_tell": 1}}, "PBEsol against r²SCAN": {"on_each_member's_sign": {"agree": 6, "disagree": 0, "too_close_to_tell": 1}, "on_each_pair's_order": {"agree": 20, "disagree": 0, "too_close_to_tell": 1}, "mean_difference": -0.00286, "mean_absolute_difference_as_percent_of_the_mean_size": 1.8, "mean_absolute_difference_in_changes_between_members_as_percent_of_their_mean_size": 3.7}, "RPBE against r²SCAN": {"on_each_member's_sign": {"agree": 5, "disagree": 0}, "on_each_pair's_order": {"agree": 9, "disagree": 0, "too_close_to_tell": 1}, "mean_difference": -0.128, "mean_absolute_difference_as_percent_of_the_mean_size": 10.3, "mean_absolute_difference_in_changes_between_members_as_percent_of_their_mean_size": 11.0}, "HSE06 against r²SCAN": {"on_each_member's_sign": {"agree": 1, "disagree": 0, "too_close_to_tell": 1}, "on_each_pair's_order": {"agree": 1, "disagree": 0}, "mean_difference": 0.015, "mean_absolute_difference_as_percent_of_the_mean_size": 1.7, "mean_absolute_difference_in_changes_between_members_as_percent_of_their_mean_size": 1.9}}}, {"quantity": "shift from the substrate's own line, of a surface atom that the species has changed, in eV", "methods_and_checks": ["Plane-wave PAW DFT in VASP 6.6.1, as the difference of total energies with and without a core hole, corrected on a surface for the hole's periodic images. Each functional takes the same structure, which r²SCAN+rVV10 in our DFT code relaxed, mostly from a learned potential's proposal. Each element's binding energies are tied to one measured line, so the functionals' agreement on their size shows little, and it's their changes between members that test them. The runs have a frozen core, and on our test molecules r²SCAN's 2p shifts of Al, Si, P and S were on average 6 to 7% larger than all-electron PySCF's, by up to 0.6 eV, and some metals' were off by as large a share or more. A small shift whose initial- and final-state parts nearly cancel can be off by a larger one. A member with unlike atoms of an element gives the sort that its note names. Unless the quantity names an element, that atom can be of another element from one member to the next, as the one that binds comes first. Outside metals each face has its own zero, its vacuum level, so a change of binding energy between faces includes that of their potentials, and spectra wouldn't show it as it stands. Members can differ in their site and coverage, and their own records have the known errors."], "members": [{"member": "bare Cu(111)", "note": "2p3/2 of surface Cu bonded to 9 Cu, and to N of the species; its sort is unchecked against measurements", "r²SCAN": -0.19, "RPBE": -0.19, "PBEsol": -0.19}, {"member": "Ru(0001), with a quarter layer of O in hcp hollows (2×2)", "note": "3d5/2 of surface Ru bonded to 9 Ru, and to N of the species; its sort is unchecked against measurements", "r²SCAN": -0.38, "RPBE": -0.35, "PBEsol": -0.31}, {"member": "bare Mo(110)", "note": "3d5/2 of surface Mo bonded to 10 Mo, and to N of the species; its sort is unchecked against measurements", "r²SCAN": -0.05, "RPBE": -0.08, "PBEsol": -0.07}, {"member": "Mo(110), with half a layer of O in threefold hollows (2×1)", "note": "3d5/2 of surface Mo bonded to H, O and 10 Mo; its sort is unchecked against measurements", "r²SCAN": 0.14, "RPBE": 0.1, "PBEsol": 0.09}, {"member": "bare TiN(100)", "note": "2p3/2 of surface Ti bonded to 5 N, and to N of the species; its sort is unchecked against measurements", "r²SCAN": 0.03, "RPBE": 0.01, "PBEsol": 0.01}, {"member": "hydroxylated monoclinic HfO₂(-111), with 2.3 terminal OH and 2.3 bridging OH per nm²", "note": "4f7/2 of surface Hf bonded to 6 O, and to N of the species; its sort is unchecked against measurements", "r²SCAN": 0.1, "HSE06": 0.12, "PBEsol": 0.1}], "agreement": {"margin": 0.1, "all methods": {"on_each_member's_sign": {"agree": 2, "disagree": 0, "too_close_to_tell": 4}, "on_each_pair's_order": {"agree": 11, "disagree": 0, "too_close_to_tell": 4}}, "PBEsol against r²SCAN": {"on_each_member's_sign": {"agree": 2, "disagree": 0, "too_close_to_tell": 4}, "on_each_pair's_order": {"agree": 11, "disagree": 0, "too_close_to_tell": 4}, "mean_difference": -0.00333, "mean_absolute_difference_as_percent_of_the_mean_size": 18.0, "mean_absolute_difference_in_changes_between_members_as_percent_of_their_mean_size": 19.2}, "RPBE against r²SCAN": {"on_each_member's_sign": {"agree": 2, "disagree": 0, "too_close_to_tell": 3}, "on_each_pair's_order": {"agree": 8, "disagree": 0, "too_close_to_tell": 2}, "mean_difference": -0.012, "mean_absolute_difference_as_percent_of_the_mean_size": 15.2, "mean_absolute_difference_in_changes_between_members_as_percent_of_their_mean_size": 13.5}}}, {"quantity": "Si 2p3/2 binding energy from the clean face's vacuum level, in eV", "methods_and_checks": ["Plane-wave PAW DFT in VASP 6.6.1, as the difference of total energies with and without a core hole, corrected on a surface for the hole's periodic images. Each functional takes the same structure, which r²SCAN+rVV10 in our DFT code relaxed, mostly from a learned potential's proposal. Each element's binding energies are tied to one measured line, so the functionals' agreement on their size shows little, and it's their changes between members that test them. The runs have a frozen core, and on our test molecules r²SCAN's 2p shifts of Al, Si, P and S were on average 6 to 7% larger than all-electron PySCF's, by up to 0.6 eV, and some metals' were off by as large a share or more. A small shift whose initial- and final-state parts nearly cancel can be off by a larger one. A member with unlike atoms of an element gives the sort that its note names. Unless the quantity names an element, that atom can be of another element from one member to the next, as the one that binds comes first. Outside metals each face has its own zero, its vacuum level, so a change of binding energy between faces includes that of their potentials, and spectra wouldn't show it as it stands. Members can differ in their site and coverage, and their own records have the known errors."], "members": [{"member": "hydroxylated monoclinic HfO₂(-111), with 2.3 terminal OH and 2.3 bridging OH per nm²", "note": "2p3/2 of Si in SiH3(NMe2), bonded to 3 H and N, and to 2 O of the surface; its sort is unchecked against measurements", "r²SCAN": 106.23, "HSE06": 106.32, "PBEsol": 106.09}, {"member": "α-cristobalite SiO₂(101) with 4.9 single silanols per nm²", "note": "2p3/2 of Si in SiH3(NMe2) (which has no bond to the surface), bonded to 3 H and N; its sort is unchecked against measurements", "r²SCAN": 106.85, "HSE06": 106.86, "PBEsol": 106.77}], "agreement": {"margin": 0.1, "all methods": {"on_each_member's_sign": {"agree": 2, "disagree": 0}, "on_each_pair's_order": {"agree": 1, "disagree": 0}}, "HSE06 against r²SCAN": {"on_each_member's_sign": {"agree": 2, "disagree": 0}, "on_each_pair's_order": {"agree": 1, "disagree": 0}, "mean_difference": 0.05, "mean_absolute_difference_as_percent_of_the_mean_size": 0.0, "mean_absolute_difference_in_changes_between_members_as_percent_of_their_mean_size": 12.9}, "PBEsol against r²SCAN": {"on_each_member's_sign": {"agree": 2, "disagree": 0}, "on_each_pair's_order": {"agree": 1, "disagree": 0}, "mean_difference": -0.11, "mean_absolute_difference_as_percent_of_the_mean_size": 0.1, "mean_absolute_difference_in_changes_between_members_as_percent_of_their_mean_size": 9.7}}}, {"quantity": "N 1s binding energy from the clean face's vacuum level, in eV", "methods_and_checks": ["Plane-wave PAW DFT in VASP 6.6.1, as the difference of total energies with and without a core hole, corrected on a surface for the hole's periodic images. Each functional takes the same structure, which r²SCAN+rVV10 in our DFT code relaxed, mostly from a learned potential's proposal. Each element's binding energies are tied to one measured line, so the functionals' agreement on their size shows little, and it's their changes between members that test them. The runs have a frozen core, and on our test molecules r²SCAN's 2p shifts of Al, Si, P and S were on average 6 to 7% larger than all-electron PySCF's, by up to 0.6 eV, and some metals' were off by as large a share or more. A small shift whose initial- and final-state parts nearly cancel can be off by a larger one. A member with unlike atoms of an element gives the sort that its note names. Unless the quantity names an element, that atom can be of another element from one member to the next, as the one that binds comes first. Outside metals each face has its own zero, its vacuum level, so a change of binding energy between faces includes that of their potentials, and spectra wouldn't show it as it stands. Members can differ in their site and coverage, and their own records have the known errors."], "members": [{"member": "hydroxylated monoclinic HfO₂(-111), with 2.3 terminal OH and 2.3 bridging OH per nm²", "note": "1s of N in SiH3(NMe2), bonded to 2 C and Si, and to Hf of the surface; its sort is unchecked against measurements", "r²SCAN": 403.27, "HSE06": 403.37, "PBEsol": 403.43}, {"member": "α-cristobalite SiO₂(101) with 4.9 single silanols per nm²", "note": "1s of N in SiH3(NMe2) (which has no bond to the surface), bonded to 2 C and Si; its sort is unchecked against measurements", "r²SCAN": 404.77, "HSE06": 404.81, "PBEsol": 404.92}], "agreement": {"margin": 0.1, "all methods": {"on_each_member's_sign": {"agree": 2, "disagree": 0}, "on_each_pair's_order": {"agree": 1, "disagree": 0}}, "HSE06 against r²SCAN": {"on_each_member's_sign": {"agree": 2, "disagree": 0}, "on_each_pair's_order": {"agree": 1, "disagree": 0}, "mean_difference": 0.07, "mean_absolute_difference_as_percent_of_the_mean_size": 0.0, "mean_absolute_difference_in_changes_between_members_as_percent_of_their_mean_size": 4.0}, "PBEsol against r²SCAN": {"on_each_member's_sign": {"agree": 2, "disagree": 0}, "on_each_pair's_order": {"agree": 1, "disagree": 0}, "mean_difference": 0.155, "mean_absolute_difference_as_percent_of_the_mean_size": 0.0, "mean_absolute_difference_in_changes_between_members_as_percent_of_their_mean_size": 0.7}}}, {"quantity": "C 1s binding energy from the clean face's vacuum level, in eV", "methods_and_checks": ["Plane-wave PAW DFT in VASP 6.6.1, as the difference of total energies with and without a core hole, corrected on a surface for the hole's periodic images. Each functional takes the same structure, which r²SCAN+rVV10 in our DFT code relaxed, mostly from a learned potential's proposal. Each element's binding energies are tied to one measured line, so the functionals' agreement on their size shows little, and it's their changes between members that test them. The runs have a frozen core, and on our test molecules r²SCAN's 2p shifts of Al, Si, P and S were on average 6 to 7% larger than all-electron PySCF's, by up to 0.6 eV, and some metals' were off by as large a share or more. A small shift whose initial- and final-state parts nearly cancel can be off by a larger one. A member with unlike atoms of an element gives the sort that its note names. Unless the quantity names an element, that atom can be of another element from one member to the next, as the one that binds comes first. Outside metals each face has its own zero, its vacuum level, so a change of binding energy between faces includes that of their potentials, and spectra wouldn't show it as it stands. Members can differ in their site and coverage, and their own records have the known errors."], "members": [{"member": "hydroxylated monoclinic HfO₂(-111), with 2.3 terminal OH and 2.3 bridging OH per nm²", "note": "1s of C in SiH3(NMe2), bonded to 3 H and N; its sort is unchecked against measurements", "r²SCAN": 289.87, "HSE06": 289.92, "PBEsol": 289.85}, {"member": "α-cristobalite SiO₂(101) with 4.9 single silanols per nm²", "note": "1s of C in SiH3(NMe2) (which has no bond to the surface), bonded to 3 H and N; its sort is unchecked against measurements", "r²SCAN": 291.5, "HSE06": 291.51, "PBEsol": 291.44}], "agreement": {"margin": 0.1, "all methods": {"on_each_member's_sign": {"agree": 2, "disagree": 0}, "on_each_pair's_order": {"agree": 1, "disagree": 0}}, "HSE06 against r²SCAN": {"on_each_member's_sign": {"agree": 2, "disagree": 0}, "on_each_pair's_order": {"agree": 1, "disagree": 0}, "mean_difference": 0.03, "mean_absolute_difference_as_percent_of_the_mean_size": 0.0, "mean_absolute_difference_in_changes_between_members_as_percent_of_their_mean_size": 2.5}, "PBEsol against r²SCAN": {"on_each_member's_sign": {"agree": 2, "disagree": 0}, "on_each_pair's_order": {"agree": 1, "disagree": 0}, "mean_difference": -0.04, "mean_absolute_difference_as_percent_of_the_mean_size": 0.0, "mean_absolute_difference_in_changes_between_members_as_percent_of_their_mean_size": 2.5}}}]}